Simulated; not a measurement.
{"formula": "Cs2DyCl5", "space_group": "Pnma", "property": "dielectric response", "method": {"name": "r²SCAN perturbation theory for the field, and r²SCAN+rVV10 finite displacements for the vibrations, at 0 K", "program": "our DFT code", "known_error": "In our tests against measurements, in r²SCAN, electronic permittivities of main-group and closed-shell compounds were typically 4% too high (65 crystals), and static ones under 20 were 4% off (85, mostly measured at room temperature), but no tested crystal had 4f in the core without being an oxide."}, "notes": ["The indices and the reflectance, at normal incidence, hold well below the gap and above the vibrations, and the polarisability is by Clausius and Mossotti's relation. A single permittivity is a mean over directions, and the single index and the reflectance follow from the mean electronic permittivity. The principal indices are listed lowest first, and the birefringence is their spread.", "Tensors have x along a and y in the plane of a and b, and a Born tensor is that of the atom at its site's listed position, with a row for each direction of the field. An element's sites are numbered in the structure's order.", "The listed frequencies are harmonic, at Γ and transverse, with each degenerate set given once, and a negative one is imaginary. Stability away from Γ wasn't calculated.", "The remaining notes are on the crystal's structure and ground state.", "Dy is calculated as trivalent, with its 4f electrons held in the core, so their moment and levels are left out. Its PAW file is pslibrary's, regenerated with an added f projector that was set by agreement with VASP.", "The gap in r²SCAN+rVV10 is usually too narrow, but the 4f levels that are left out, above all Pr's and Tb's, can really lie inside a wide gap, and make the real one narrower still."], "caution": "Some of these results are doubtful; see the notes after them.", "values": {"static_permittivity": 6.72, "electronic_permittivity": 2.74, "ionic_permittivity": 3.98, "refractive_index": 1.65, "principal_refractive_indices": [1.649, 1.651, 1.663], "birefringence": 0.014, "reflectance_below_the_gap": 0.061, "electronic_polarisability_Å3_per_formula_unit": 22.9, "static_permittivity_tensor": [[6.65, 0, 0], [0, 7.59, 0], [0, 0, 5.9]], "electronic_permittivity_tensor": [[2.72, 0, 0], [0, 2.77, 0], [0, 0, 2.73]], "born_charges_e": [{"site": "Cs1", "mean": 1.34, "tensor": [[1.19, 0, -0.03], [0, 1.34, 0], [0, 0, 1.49]]}, {"site": "Cs2", "mean": 1.31, "tensor": [[1.38, 0, -0.1], [0, 1.27, 0], [-0.1, 0, 1.27]]}, {"site": "Dy", "mean": 3.53, "tensor": [[3.5, 0, -0.01], [0, 3.74, 0], [-0.01, 0, 3.35]]}, {"site": "Cl1", "mean": -1.34, "tensor": [[-1.4, 0.68, -0.39], [0.77, -1.63, 0.42], [-0.39, 0.36, -0.98]]}, {"site": "Cl2", "mean": -1.24, "tensor": [[-1.06, 0, -0.45], [0, -0.95, 0], [-0.29, 0, -1.7]]}, {"site": "Cl3", "mean": -1.2, "tensor": [[-1.13, 0, -0.34], [0, -0.93, 0], [-0.41, 0, -1.54]]}, {"site": "Cl4", "mean": -1.2, "tensor": [[-1.24, 0.41, 0.23], [0.39, -1.42, -0.28], [0.22, -0.28, -0.95]]}], "infrared_active_frequencies_cm-1": [26, 40, 43, 45, 49, 52, 54, 56, 58, 58, 59, 62, 63, 69, 75, 76, 82, 95, 96, 97, 105, 111, 112, 116, 121, 134, 138, 139, 141, 144, 229, 230, 239, 250, 256, 257, 268, 279, 299, 300], "permittivity_that_each_adds": [0.03, 0.12, 0.01, 0.0, 0.01, 0.08, 0.04, 0.01, 0.05, 0.19, 0.02, 0.17, 0.49, 0.01, 0.08, 0.31, 0.01, 0.0, 0.38, 0.01, 0.37, 0.36, 0.0, 0.37, 0.13, 0.0, 0.02, 0.01, 0.02, 0.0, 0.01, 0.07, 0.1, 0.21, 0.13, 0.12, 0.0, 0.02, 0.0, 0.0], "other_optical_frequencies_cm-1": [-13, 26, 28, 38, 43, 43, 46, 47, 49, 50, 50, 51, 54, 57, 59, 63, 63, 64, 65, 70, 70, 75, 80, 82, 85, 88, 89, 91, 94, 96, 97, 108, 110, 110, 115, 115, 117, 119, 123, 131, 132, 134, 136, 237, 237, 239, 255, 257, 259, 260, 266, 289, 291], "highest_polar_longitudinal_frequency_cm-1": 300}, "structure": {"cell": {"a": 9.359, "b": 7.399, "c": 15.139}, "sites": [["Cs", "4c", 0.029, 0.25, 0.2087], ["Cs", "4c", 0.3299, 0.25, 0.9157], ["Dy", "4c", 0.3162, 0.25, 0.5668], ["Cl", "4a", 0, 0, 0], ["Cl", "4c", 0.205, 0.25, 0.4075], ["Cl", "4c", 0.4837, 0.25, 0.7029], ["Cl", "8d", 0.1577, 0.5093, 0.6204]], "relaxed_in": "r²SCAN+rVV10", "starting_structure": "a measured one from the Crystallography Open Database"}, "ground_state": {"method": "r²SCAN+rVV10", "program": "our DFT code", "energy_above_hull_meV_per_atom": 0, "magnetic_order_without_4f_moments": "none"}, "notes_on_the_results": {"notes": ["Of the 3.98 that the ions add to the mean permittivity, 0.49 comes from the vibration at 63 cm⁻¹ (kinetic energy 47% Cs, 31% Cl and 21% Dy), 0.38 from that at 96 cm⁻¹ (86% Cl and 14% Dy) and 0.37 from that at 116 cm⁻¹ (77% Cl and 19% Dy).", "The lowest optical vibration's kinetic energy is 48% Cs, 39% Cl and 13% Dy, and the highest one's 100% Cl.", "The lowest frequency is too near zero to tell whether the crystal would distort, since for such a vibration a real one under 20 cm⁻¹ can't be told from an imaginary one.", "By site, the lowest vibration's kinetic energy is 33% Cs2, 20% Cl4, 15% Cs1 and 13% Dy.", "The structure's symmetry forbids piezoelectricity."]}, "run_times": {"this_property": ["Our DFT code, r²SCAN+rVV10 finite-difference Γ-point phonons with their ground state (32 atoms, 12 k-points): 32 min on 16 vCPUs (AMD EPYC).", "Our DFT code, r²SCAN DFPT permittivity and Born charges with their ground state (32 atoms, 12 k-points, 16-point k-mesh for the field's response in a reduced basis): 6.8 min on 16 vCPUs (AMD EPYC).", "Together these used 10 vCPU-hours."]}}